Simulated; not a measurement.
{"formula": "Tl3Sc2InSe6", "space_group": "C2/m", "property": "Bader charges", "method": {"name": "r²SCAN+rVV10, with Bader's analysis of the density", "program": "our DFT code", "known_error": "In our tests on over 100 crystals, our DFT code's and VASP's mean charges of an element differed by 0.01 e in the median, and by about 0.3 e at most, in perchlorates, where our DFT code's match a calculation with all the electrons."}, "notes": ["A Bader charge is not an oxidation state: in a salt it's usually smaller, and in an alloy it also counts how the atoms share the space.", "Our own script averages the atoms' charges, and gives any maximum of the density on a bond between two like atoms of a non-metal or metalloid to those atoms.", "The values leave out spin–orbit coupling.", "The remaining notes are on the crystal's structure and ground state.", "The ground state's two gaps alone don't show whether spin–orbit coupling has inverted the bands."], "caution": "The crystal's structure or ground state is in some doubt; see the notes after the results.", "values": {"mean_charges_e": {"Tl": 0.56, "Sc": 1.81, "In": 1.26, "Se": -1.1}, "mean_basin_volumes_Å3": {"Tl": 29.3, "Sc": 11.0, "In": 16.7, "Se": 31.2}}, "structure": {"cell": {"a": 6.867, "b": 11.894, "c": 8.011, "beta": 106.58}, "sites": [["Tl", "2a", 0, 0, 0], ["Tl", "4g", 0, 0.3338, 0], ["Sc", "4h", 0, 0.1668, 0.5], ["In", "2d", 0, 0.5, 0.5], ["Se", "4i", 0.2282, 0, 0.6969], ["Se", "8j", 0.2344, 0.3313, 0.6971]], "relaxed_in": "r²SCAN+rVV10", "starting_structure": "a calculated one from the Alexandria database"}, "ground_state": {"method": "r²SCAN+rVV10", "program": "our DFT code", "energy_above_hull_meV_per_atom": 27, "magnetic_order": "none"}, "notes_on_the_results": {"notes": ["The remaining notes are on the crystal's structure and ground state.", "In r²SCAN+rVV10, a gap as narrow as this crystal's is often half the real one, or less."]}, "run_times": {"this_property": ["Our DFT code, r²SCAN+rVV10 single point with Bader charges (12 atoms, 180 k-points): 20 s on 16 vCPUs (Intel Xeon)."]}}